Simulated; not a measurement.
{"formula": "K3Na2RhF9", "space_group": "C2/m", "property": "electric field gradients and quadrupole couplings", "method": {"name": "r²SCAN", "program": "dft", "known_error": "In our tests on 74 crystals, none a known magnet or with a U, 83 quadrupole couplings lay typically 10% from the measured ones, but small ones can be far off, and in four salts with nearly degenerate d orbitals Fe's Mössbauer splittings were mostly 1.6 to 3 times too large."}, "notes": ["The gradients are for atoms at rest. Vzz is the tensor's principal value of largest size. A coupling is the size of eQVzz/h, for the isotope's tabulated quadrupole moment Q (Stone, IAEA, INDC(NDS)-0833, 2021). A site's number counts its element's sites in the structure's order.", "The gradients are those of the magnetic state, whose order, uneven filling of the orbitals or slight distortion can give a site a gradient or an asymmetry that the structure's symmetry forbids. Where it makes a site's atoms differ, the largest is given. An NQR line leaves out the hyperfine field of that order, which would split it.", "The remaining notes are on the crystal's structure and ground state.", "r²SCAN can choose the wrong magnetic order, or give one to a crystal that really has none."], "caution": "The crystal's structure or ground state is in some doubt; see the notes after the results.", "structure": {"cell": {"a": 10.313, "b": 6.016, "c": 7.394, "beta": 90.57}, "sites": [["K", "2a", 0, 0, 0], ["K", "4i", 0.3296, 0, 0.7392], ["Na", "4i", 0.3337, 0, 0.1736], ["Rh", "2c", 0, 0, 0.5], ["F", "2b", 0, 0.5, 0], ["F", "4e", 0.25, 0.25, 0], ["F", "4i", 0.1726, 0, 0.3921], ["F", "8j", 0.0547, 0.2232, 0.6657]], "relaxed_in": "r²SCAN", "starting_structure": "a calculated one from the Alexandria database"}, "values": {"sites": {"K1": {"Vzz_1e21_V_per_m2": 1.96, "asymmetry": 0.39, "isotope": "39K", "quadrupole_coupling_size_MHz": 2.86, "highest_NQR_line_MHz": 1.47}, "K2": {"Vzz_1e21_V_per_m2": -1.74, "asymmetry": 0.02, "isotope": "39K", "quadrupole_coupling_size_MHz": 2.53, "highest_NQR_line_MHz": 1.27}, "Na": {"Vzz_1e21_V_per_m2": -0.181, "asymmetry": 0.77, "Vzz_axis": "towards a neighbouring F", "isotope": "23Na", "quadrupole_coupling_size_MHz": 0.454, "highest_NQR_line_MHz": 0.248}, "Rh": {"Vzz_1e21_V_per_m2": -25.8, "asymmetry": 0.01}, "F1": {"Vzz_1e21_V_per_m2": -1.77, "asymmetry": 0.12}, "F2": {"Vzz_1e21_V_per_m2": -2.21, "asymmetry": 0.11}, "F3": {"Vzz_1e21_V_per_m2": 17.8, "asymmetry": 0.01}, "F4": {"Vzz_1e21_V_per_m2": 15.7, "asymmetry": 0.46}}}, "ground_state": {"method": "r²SCAN", "program": "dft", "energy_above_hull_meV_per_atom": 39, "magnetic_order": "antiferromagnetic", "kind_of_order_is_decided_in_this_method": false}, "notes_on_the_results": {"notes": ["The remaining notes are on the crystal's structure and ground state.", "The crystal's relaxation began in space group P-3m1 with 15 atoms in the primitive cell, and didn't keep that symmetry.", "The magnetic order is undecided, since the lowest states are too close to rank with confidence.", "Without a U, the gap in r²SCAN of a compound with moments on an open d shell can be several times too narrow.", "The ground state leaves out spin–orbit coupling, which is strong on Rh, and can change or remove the moments, and with them the order and any gap."]}, "run_times": {"this_property": ["r²SCAN single point with electric field gradients (30 atoms, 80 k-points, spin-polarised): 85 s on 16 vCPUs (Intel Xeon)."]}}